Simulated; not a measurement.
{"step": "Br2* → 2 Br*", "face": "TaSi₂(10-12)", "about": "Part of a network of reactions for the thermal atomic layer deposition of TaSi2 on itself. The slab was cut from the crystal at rev-vdW-DF2's lattice (a = 4.800, c = 6.586 Å), and is 7.6 Å thick, with its lowest 52% of atoms held and Si outermost. In rev-vdW-DF2 it had the lowest surface energy of 24 endings of 6 low-index faces that aren't polar, each in its smallest cell, at chemical potentials midway between those of the film's equilibria with its two neighbouring solids. In rev-vdW-DF2's tests of this slab with Cl, CO and an adatom, a finer k-mesh than the energies' moved an energy of adsorption by up to 0.009 eV (0.6%), a wider cell (where the site was the same) by 0.01 eV (0.7%), and more held layers by 0.06 eV (3.8%), where the percentages are of those energies' mean size.", "method": "Plane-wave PAW DFT in our DFT code. rev-vdW-DF2 made the structures and vibrations, from starts that learned potentials proposed, and r²SCAN+rVV10, optB88-vdW and RPBE are single points on those structures. optB88-vdW is close kin to rev-vdW-DF2, so their agreement shows little, and RPBE has no dispersion, so it binds large fragments too weakly. A star marks what is adsorbed. Each fragment is alone in its cell on a clean face, where a film that grows is crowded and rough. Energies are electronic, with no zero-point energy unless they say so. The slab is Ta27Si60, with its lowest 45 atoms held, in a cell of 1.53 nm² by 25 Å, with a dipole correction. Its k-mesh is 2×2 shifted for structures and 3×3 shifted for energies, which are extrapolated from a Gaussian smearing of 0.2 eV. Each energy had a search for lower electronic states. rev-vdW-DF2's also tested for a magnet, and the other methods have spin only where it found one. Wavenumbers are with the slab held still, so by the reduced mass the stretch of a bond to one of its atoms is too low, by up to about half where that atom is much the lighter. Reactants and products are each at their lowest found, and apart, from runs that aren't among those timed here. Free molecules and solids were relaxed in rev-vdW-DF2 too, in cells and meshes of their own, and each method has one cutoff for them and the slab. Atoms count as bonded within 1.22 times the sum of their covalent radii plus 0.1 Å, and hollows of different stacking aren't told apart.", "search": "The learned potential PET-MAD began 18 scans and 40 guesses with the bonds half made, and refined the lowest, which it also tried at 24 other places. Another learned potential climbed from 32 copies of the lowest tops. DFT tried 1 of the lowest paths, and a lower one may exist. Moves between sites and conformers are taken to be faster than the step. One calculator jumped between all these structures, which is the likely cause of any warning on its trajectory's energy.", "known_errors": ["Against 15 barriers of small molecules on Ru, Rh, Ir and NiAl, derived from measurements (three are those of functionals that match molecular beams, one of them RPBE), the mean absolute error was 0.41 eV (46% of the mean size) in rev-vdW-DF2, 0.50 (55%) in r²SCAN+rVV10, 0.35 (39%) in optB88-vdW and 0.16 (18%) in RPBE. On average rev-vdW-DF2 put the 7 from the gas 0.56 eV (77%) too low, the 5 splittings on the surface 0.29 eV (31%) too low and the 3 recombinations 0.28 eV (22%) too high. In rev-vdW-DF2, 29 differences between them of over 0.2 eV (0.87 on average) were 58% off, and 86% had the right sign. So rev-vdW-DF2 missed our pass mark (0.2 eV and 25%, with differences under 50% off and 85% right in sign). RPBE met it. Trends between faces are barely tested. No measured case had a halogen, a precursor or a large ligand, or was on Mo or a silicide.", "A random 162 steps were searched again on PET-MAD alone, about three times as hard and from another seed. In rev-vdW-DF2 its top was over 0.1 eV lower (about 14% of a typical barrier) in 24, and that much higher in 11. Only 10 of the lower ones were converged saddles that lead to the products, and those were at most 0.5 eV lower.", "As a test of the program alone, VASP made r²SCAN+rVV10 single points on the same structures for 1099 steps of smaller fragments without spin. Its barriers differed from our DFT code's by a mean 0.004 eV (0.6% of their mean size), and by at most 0.03."], "outcome": "The top is a saddle that was converged on DFT's forces, with a negative curvature along its mode. DFT relaxations from its two sides gave the structures before and after it. Those could stop at 0.05 eV/Å, so either may be a shelf and no true minimum. The saddle's mode hardly changes the reacting Br–Br distance, so it's mainly another motion, such as a turn, a slide or an approach to the slab.", "top_above_the_free_molecule_eV": {"rev-vdW-DF2": -0.82, "r²SCAN+rVV10": -0.79, "optB88-vdW": -0.86, "RPBE": -0.41, "range": "0.45 eV, 62% of their mean size (0.07 eV without RPBE)", "signs": "agree"}, "rates": {"about": "By transition-state theory, at kT/h over the highest in free energy of the top and the two sides, with no tunnelling, diffusion or count of equivalent paths. Where two fragments meet, a constant is per site, and is to be multiplied by both coverages. The adsorbate's atoms vibrate harmonically on a rigid slab, with imaginary modes and those under 50 cm⁻¹ raised to that, which understates the entropy of what is loosely bound.", "°C": [200, 300, 400], "backward": {"rev-vdW-DF2_zero_point_change_to_the_top_eV": -0.01, "rev-vdW-DF2_prefactor_over_the_top_at_300_°C_per_s": "8.9e+12", "log10_rate_constant_per_s": {"rev-vdW-DF2": [-19.0, -13.4, -9.5], "r²SCAN+rVV10": [-23.5, -17.1, -12.6], "optB88-vdW": [-18.3, -12.8, -9.0], "RPBE": [-14.6, -9.8, -6.4], "range": [8.9, 7.3, 6.2], "range_without_RPBE": [5.2, 4.3, 3.6]}}}, "in_rev-vdW-DF2": {"apart": {"Br*": "Br to 1 Si and 1 Ta"}, "along_the_path": {"before": {"eV_against_the_top_on_the_structures_mesh": -0.03, "parting_Br1–Br2_Å": 2.65, "bonded": "Br to 2 Si"}, "top": {"eV_against_the_top_on_the_structures_mesh": 0.0, "parting_Br1–Br2_Å": 2.67, "bonded": "Br to 2 Si"}, "after": {"eV_against_the_top_on_the_structures_mesh": -2.15, "parting_Br1–Br2_Å": 4.65, "bonded": "Br to 1 Si (×2)"}}, "at_the_top": {"bonds_to_the_slab_Å": {"Br2–Si(s)": [2.57, 2.67]}, "own_bonds_Å": {"Br1–Br2": 2.67}, "bader_charge_e": -0.58, "bader_charges_e": {"Br1": -0.32, "Br2": -0.26}, "work_function_eV": {"clean": 4.94, "with_it": 5.97}, "largest_move_of_a_slab_atom_Å": 0.25, "wavenumbers_cm-1": "12i 10 45 69 88 148", "structure_Å": "Br1 0.00 0.00 4.34; Br2 0.14 1.07 1.89; Si(s) 0.34 0.40 -0.58; Si(s) 0.66 2.87 -0.01"}}, "notes": ["Br2* has no energy, as it relaxed to 2 Br*.", "No barrier was sought between the gas and its adsorbed state."], "run_times": ["a search for a fragment's poses with the learned potential PET-MAD (89 atoms): 265 s on 16 vCPUs (AMD EPYC).", "a search for a step's saddles with the learned potential PET-MAD (89 atoms): 1,360 s on 16 vCPUs (AMD EPYC).", "rev-vdW-DF2 search for a saddle and its ends in our DFT code, with the learned potential PET-MAD choosing the steps (89 atoms): 1,555 s on 16 vCPUs (AMD EPYC).", "rev-vdW-DF2 relaxation of a slab in our DFT code (87 atoms): 36 s on 16 vCPUs (AMD EPYC).", "rev-vdW-DF2 single point on a slab in our DFT code, with a search for lower electronic states, 3 runs (87 to 89 atoms): 24 to 549 s each on 16 vCPUs (AMD EPYC).", "r²SCAN+rVV10 single point on a slab in our DFT code, with a search for lower electronic states, 2 runs (87 to 89 atoms): 135 to 243 s each on 16 vCPUs (AMD EPYC).", "optB88-vdW single point on a slab in our DFT code, with a search for lower electronic states, 2 runs (87 to 89 atoms): 43 to 122 s each on 16 vCPUs (AMD EPYC, Intel Xeon).", "RPBE single point on a slab in our DFT code, with a search for lower electronic states, 2 runs (87 to 89 atoms): 48 to 113 s each on 16 vCPUs (AMD EPYC, Intel Xeon).", "searches for saddles and their ends with a learned potential, and not DFT (89 atoms): 53 s on one shared H100.", "rev-vdW-DF2 force constants of an adsorbate by finite differences in our DFT code (89 atoms): 261 s on 16 vCPUs (AMD EPYC)."]}